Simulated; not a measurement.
{"material": "A free film of monoclinic (P2₁/c) Hf0.5Zr0.5O2 with (-111) faces, 3 layers of cations thick, at its crystal's own lattice, bare", "series": ["A free film of monoclinic (P2₁/c) Hf0.5Zr0.5O2 with (-111) faces, at its crystal's own lattice, bare. What changes is the thickness.", "A free film of a compound in the phase monoclinic (P2₁/c) with (-111) faces, 3 layers of cations thick, at its crystal's own lattice, bare. What changes is the compound.", "A free film of monoclinic (P2₁/c) Hf0.5Zr0.5O2 with (-111) faces, 3 layers of cations thick, bare. What changes is the strain.", "A free film of monoclinic (P2₁/c) Hf0.5Zr0.5O2 with (-111) faces, 3 layers of cations thick, at its crystal's own lattice, with both faces ended alike. What changes is the ending.", "A free film of Hf0.5Zr0.5O2 with faces that come from the fluorite cube's {111}, 3 layers of cations thick, at its crystal's own lattice, bare. What changes is the phase and its face."], "method": "Plane-wave PAW DFT in VASP 6.6.1, with static nuclei and a 600 eV cutoff, on a neutral periodic film of Zr6Hf6O24 with 14 Å of vacuum and a dipole correction. It was cut from the crystal's r²SCAN+rVV10 structure (indexed on a cell of 5.107, 5.209 and 5.268 Å at 90.0°, 99.2° and 90.0°), with a face of 6.726 × 7.295 Å at 63.6°. Hf and Zr fill alternate planes, which cross the film. Energies are on a 1×2 k-mesh that is shifted off Γ. Levels are on a 2×2 one with Γ, which can miss a band's edge, and so are HSE06's energies, as differences from r²SCAN+rVV10's. One-shot HSE06 is HSE06's energy and levels on r²SCAN+rVV10's orbitals, without self-consistency. There is no vibrational energy, substrate or electrode. The learned potential PET-MAD, with an electrostatic term of ours, relaxed 512 arrangements of a face on 1 cut between the layers of cations, with the inside held, and then 10 whole films. It also relaxed 1 start made from the forms that like films take at another thickness or strain, in a smaller cell or in a like compound, or from its own with Hf and Zr exchanged. With steps from PET-MAD, r²SCAN+rVV10 relaxed 1 structure. No larger cell was searched, and no other phase unless this film or a like one fell into it. Every atom was free, with no symmetry. The other functionals' values are single points on that structure and on its crystal's. By our own marks, a film keeps its phase if at most a twentieth of its middle layers' bonds break, as few are new, and as vectors they lie within 0.42 Å of the crystal's on average. A bond that moves by over 1.2 Å counts as broken.", "known_errors": ["r²SCAN+rVV10's bare surface energies, as means over Wulff shapes, against 17 measured on oxides, nearly all by calorimetry on powders: 28% off on average (our mark is 25%), and 7 are too large in size; the changes between them are 79% off (mark 50%), and 37 of 49 go the right way. This missed our marks. The measurements disagree too: monoclinic ZrO2 has 3.45 J/m² by its heat of solution (Radha et al., 2009), and 1.93 by that of adsorbing water (Drazin and Castro, 2015).", "r²SCAN+rVV10's shifts of the outer atoms, against 18 from diffraction on TiO2, Al2O3, MgO and ZnO: 64% off on average (our mark is 40%), and 12 are too large in size; 16 of 18 have the right sign. This missed our marks.", "The crystals' ionisation energies in HSE06, one-shot or self-consistent, against 9 from photoemission on oxides and GaN: 7% off on average (our mark is 10%), and 3 are too large in size; the changes between them are 71% off (mark 50%), and 24 of 27 go the right way. This missed our marks.", "A search with twice the effort, from another seed, found a lower form, by over 0.02 J/m², in 0 of 40 bare films that keep their phase. The largest gain was 0.00 J/m², or 0% of their mean surface energy.", "The records give the forms so found, but a film with no such start may have missed as much.", "In PBEsol, Quantum ESPRESSO's energies for each area differ from VASP's by 1.1% on average, in 82 of our bare films.", "On average over the 306 of our bare Hf0.5Zr0.5O2 films that had both, one-shot HSE06 differs from self-consistent HSE06 by 0.2% in the energy for each area, +0.05 eV (+0.6%) in the ionisation energy and +0.13 eV (+2.4%) in the gap."], "thickness_at_the_crystal's_density_nm": 0.94, "r²SCAN+rVV10_phase": "Of the 50 bonds that its middle has as cut, it has broken 0, and it has made 0 new. As vectors they lie 0.11 Å from the crystal's. The coordination there is 6.8. So it keeps its phase.", "energies": {"about": "The film's energy over that of its crystal, for the area of its two faces, so it's their mean.", "surface_energy_J_per_m2": {"r²SCAN+rVV10": 1.427, "r²SCAN": 1.199, "PBEsol": 1.129, "LDA": 1.344, "one-shot HSE06": 1.086, "HSE06": 1.084, "spread_as_percent_of_the_main_value": 24}, "the_compound's_usual_phase": "monoclinic (P2₁/c)", "the_film's_energy_over_that_phase's_crystal_meV_per_cation": {"r²SCAN+rVV10": 652.5, "r²SCAN": 548.4, "PBEsol": 516.4, "LDA": 614.6, "one-shot HSE06": 496.8, "HSE06": 495.7}}, "r²SCAN+rVV10_stress": {"about": "The film's stress beyond its crystal's, as the mean of its two faces. It's positive where a face would shrink, and x is along the cell's first axis.", "surface_stress_N_per_m": {"xx": 3.77, "yy": 2.26, "xy": 0.11}}, "levels_eV": {"the_top's_vacuum_over_the_bottom's": {"r²SCAN+rVV10": 0.01, "r²SCAN": 0.01, "PBEsol": 0.01, "LDA": 0.02, "HSE06": 0.02}, "about_the_edges": "Against the vacuum beside each face. The film's own edges are its last filled and first empty levels, wherever in the film they lie. The crystal's edges are those of the bulk, placed by the mean potential at the middle layers' cations, so they leave out surface states and confinement.", "the_film's_own_edges": {"r²SCAN+rVV10": {"top": {"ionisation_energy": 6.84, "electron_affinity": 2.68}, "bottom": {"ionisation_energy": 6.83, "electron_affinity": 2.67}, "gap": 4.17}, "one-shot HSE06": {"top": {"ionisation_energy": 7.6, "electron_affinity": 2.23}, "bottom": {"ionisation_energy": 7.58, "electron_affinity": 2.21}, "gap": 5.37}, "HSE06": {"top": {"ionisation_energy": 7.55, "electron_affinity": 2.29}, "bottom": {"ionisation_energy": 7.53, "electron_affinity": 2.27}, "gap": 5.26}}, "the_crystal's_edges": {"r²SCAN+rVV10": {"top": {"ionisation_energy": 7.21, "electron_affinity": 2.94}, "bottom": {"ionisation_energy": 7.2, "electron_affinity": 2.93}, "gap": 4.27}, "one-shot HSE06": {"top": {"ionisation_energy": 7.94, "electron_affinity": 2.49}, "bottom": {"ionisation_energy": 7.93, "electron_affinity": 2.48}, "gap": 5.44}, "HSE06": {"top": {"ionisation_energy": 7.9, "electron_affinity": 2.55}, "bottom": {"ionisation_energy": 7.89, "electron_affinity": 2.54}, "gap": 5.35}}}, "r²SCAN+rVV10_structure": {"about": "Coordinations are Hoppe's effective ones, with their weighted bond lengths. An anion's charge is Bader's, with its hydrogens'. A face's anions are those down to 1.2 Å under its outer layer of cations.", "space_group_within_0.05_A": "P1", "its_cut_leaves_two_like_faces": true, "the_crystal": {"coordination": 6.7, "bond_A": 2.134, "bader_charge_e": 2.67, "anions": ["4 O on 3 cations at 2.09 Å, -1.31 e", "4 O on 4 cations at 2.20 Å, -1.36 e"]}, "layers_of_cations_from_the_top": {"coordination": [5.8, 6.8, 5.8], "bond_A": [2.113, 2.134, 2.114], "bader_charge_e": [2.63, 2.67, 2.63]}, "spacings_between_them_A": [3.167, 3.163], "their_changes_from_the_crystal's_percent": [0.6, 0.5], "each_face's_anions_and_any_foreign_ones_inside": {"top": ["1 O on 2 cations at 1.97 Å, -1.21 e", "4 O on 3 cations at 2.14 Å, -1.33 e", "2 O on 4 cations at 2.19 Å, -1.36 e"], "bottom": ["1 O on 2 cations at 1.98 Å, -1.21 e", "4 O on 3 cations at 2.14 Å, -1.33 e", "2 O on 4 cations at 2.19 Å, -1.36 e"]}, "cell_A": [[6.726, 0.0, 0.0], [3.239, 6.537, 0.0], [0.0, 0.0, 22.8]], "fractional_positions": {"O": "0.3841 0.9515 0.6928; 0.7672 0.0834 0.6737; 0.2937 0.5987 0.6692; 0.0030 0.2587 0.6503; 0.7363 0.6232 0.6437; 0.4069 0.2711 0.6077; 0.9626 0.7941 0.5983; 0.3180 0.9174 0.5830; 0.6983 0.3411 0.5554; 0.0663 0.4480 0.5393; 0.6138 0.9777 0.5287; 0.3072 0.6187 0.5081; 0.0275 0.0013 0.4905; 0.7118 0.6463 0.4709; 0.2667 0.1743 0.4612; 0.6303 0.2781 0.4448; 0.0126 0.6961 0.4163; 0.3694 0.8271 0.4014; 0.9211 0.3522 0.3926; 0.6018 0.9936 0.3584; 0.3346 0.3553 0.3466; 0.0264 0.0273 0.3313; 0.5677 0.5354 0.3273; 0.9436 0.6643 0.3072", "Hf": "0.1302 0.9368 0.6524; 0.0844 0.4910 0.6293; 0.4261 0.3081 0.5157; 0.3864 0.8566 0.4947; 0.7341 0.6804 0.3708; 0.6866 0.2381 0.3584", "Zr": "0.6452 0.3819 0.6426; 0.5920 0.9399 0.6309; 0.9430 0.7670 0.5046; 0.9047 0.3140 0.4845; 0.2460 0.1300 0.3698; 0.1961 0.6810 0.3457"}}, "run_times": ["a crystal's r²SCAN+rVV10 relaxation in VASP, with steps from PET-MAD (12 atoms): 255 s on 16 vCPUs (AMD EPYC).", "a search of the faces with the learned potential PET-MAD, 2 runs (36 atoms): 177 to 420 s each on 16 vCPUs (Intel Xeon).", "a film's r²SCAN+rVV10 relaxation in VASP, with steps from PET-MAD (36 atoms): 417 s on 16 vCPUs (Intel Xeon).", "relaxations with the learned potential PET-MAD (36 atoms): 51 s on 8 vCPUs (AMD EPYC).", "a film's single points in VASP, in r²SCAN+rVV10, r²SCAN, PBEsol and the LDA, with Bader's charges by critic2 (36 atoms): 503 s on 16 vCPUs (AMD EPYC).", "a film's one-shot HSE06 single point in VASP, after one in r²SCAN+rVV10 (36 atoms): 477 s on 16 vCPUs (AMD EPYC).", "a film's HSE06 single point in VASP, after one in r²SCAN+rVV10 (36 atoms): 2,927 s on 32 vCPUs (AMD EPYC).", "a crystal's single points in VASP, in r²SCAN+rVV10, r²SCAN, PBEsol and the LDA, with Bader's charges by critic2 (12 atoms): 233 s on 8 vCPUs (AMD EPYC).", "a crystal's one-shot HSE06 single point in VASP, after one in r²SCAN+rVV10, 2 runs (12 atoms): 210 to 269 s each on 8 vCPUs (AMD EPYC).", "a crystal's HSE06 single point in VASP, after one in r²SCAN+rVV10, 2 runs (12 atoms): 929 to 1,204 s each on 32 vCPUs (AMD EPYC).", "a crystal's single points in VASP, in r²SCAN+rVV10, r²SCAN, PBEsol and the LDA, with Bader's charges by critic2 (12 atoms): 322 s on 16 vCPUs (AMD EPYC)."]}